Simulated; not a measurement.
{"formula": "TlMnScTe3", "space_group": "Cmcm", "property": "refractive index and optical absorption", "method": {"name": "r²SCAN+rVV10 by independent particles, moved to HSE06's gap, without excitons, local fields, phonons or spin–orbit coupling", "program": "dft", "known_error": "We have no test on magnets, and in our tests on 54 other crystals with direct gaps over 1.2 eV, it missed the refractive index measured below the gap by 3% on average."}, "notes": ["In a magnet one shift for all transitions is crude, and those within an ion's own shell, which colour many such crystals, are missing. If p, d or f levels of Tl and Te form a band edge, spin–orbit coupling mixes them, which can brighten a weak or forbidden transition, though not one that parity forbids.", "Spin–orbit coupling, which is left out, narrows the band gap by an estimated 0.13 eV, and may move the onsets by as much.", "The onsets share the error of HSE06's gap. In our tests on 44 magnetic insulators of 3d metals, HSE06 missed the measured gap, mostly an edge of absorption, by 0.7 eV on average, and was usually too wide.", "The remaining notes are on the crystal's structure and ground state.", "Without a U, the gap in r²SCAN+rVV10 of a compound with moments on an open d shell can be several times too narrow.", "With spin–orbit coupling a gap in r²SCAN+rVV10 is usually too narrow, so it needn't be nearer the real one than the gap without.", "r²SCAN+rVV10 can choose the wrong magnetic order, or give one to a crystal that really has none."], "caution": "Some of these results are doubtful; see the notes after them.", "values": {"refractive_index_at_long_wavelengths": 3.15, "electronic_permittivity": 9.91, "refractive_index_at_589_nm": 4.2, "refractive_index_at_589_nm_by_polarisation": {"along a": 4.58, "along b": 3.73, "along c": 4.24}, "birefringence_at_long_wavelengths": 0.183, "birefringence_at_589_nm": 0.85, "abbe_number": null, "onset_of_direct_absorption_at_1_per_μm_eV": 1.9, "onset_above_band_gap_eV": 0.25, "onset_of_direct_absorption_at_10_per_μm_eV": 2.16, "direct_absorption_at_589_nm_per_μm": 7.2, "efficiency_of_an_ideal_solar_cell_0.5_μm_thick_by_direct_absorption_percent": 21.4}, "structure": {"cell": {"a": 4.22, "b": 15.114, "c": 11.176}, "sites": [["Tl", "4c", 0, 0.2455, 0.25], ["Mn", "4c", 0, 0.5408, 0.25], ["Sc", "4a", 0, 0, 0], ["Te", "4c", 0, 0.9296, 0.25], ["Te", "8f", 0, 0.3673, 0.5469]], "relaxed_in": "r²SCAN+rVV10", "starting_structure": "a calculated one from the Alexandria database"}, "ground_state": {"method": "r²SCAN+rVV10", "program": "dft", "energy_above_hull_meV_per_atom": 9, "magnetic_order": "antiferromagnetic"}, "notes_on_the_results": {"notes": ["Every transition is moved up by 0.54 eV, which makes the least direct gap 1.75 eV, as in HSE06. The band gap in HSE06 is 1.66 eV, and without phonons nothing is absorbed between the two.", "The transition across r²SCAN+rVV10's least direct gap is forbidden or nearly so: its Kane energy 2|p|²/m is under 0.01 eV. The first transition at that point whose mean Kane energy is 1 eV or more lies 0.83 eV higher.", "The polarisations' onsets lie close together: their spread, from where one reaches 1 per μm to where all do, is 0.08 eV.", "Up to 9 eV, the mean ε₂, smoothed by 0.1 eV, has peaks of 12 at 2.7 eV and 12 at 3.9 eV.", "Light of 589 nm lies above the direct gap, so the index there is the real part of a complex one, which we haven't tested and which can change fast with the wavelength. The mean index rises by 0.2120 from 656 to 486 nm, for an Abbe number of 15.1, which doesn't count, since the crystal absorbs at or near those wavelengths.", "Sunlight (AM1.5G) offers 23.9 mA/cm² above the band gap of 1.66 eV, of which a film 500 nm thick on a mirror, with no reflection at its front, absorbs 17.2 by direct transitions. With only the radiative loss of a perfect absorber with that gap, a film's efficiency would be 21.4%.", "The order of its spins splits polarisations that the given structure makes alike, so the spread of the onsets is unsure, and the birefringence may owe something to that order.", "The remaining notes are on the crystal's structure and ground state.", "The ground state's band edges weren't searched for again with spin–orbit coupling, so its gap with that may be too wide."]}, "run_times": {"this_property": ["HSE06 single point with band energies (24 atoms, 12 k-points, bands at 10 k-points, spin-polarised): 75 s on 32 vCPUs (AMD EPYC).", "PBEsol+U single point (24 atoms, 4 k-points, spin-polarised): 13 s on 4 vCPUs (AMD EPYC).", "HSE06 single point (24 atoms, 12 k-points, spin-polarised): 55 s on 32 vCPUs (AMD EPYC).", "r²SCAN+rVV10 single point with independent-particle optics (24 atoms, 60 k-points, 339 bands, k·p interpolation between the k-points, spin-polarised): 3.4 min on 16 vCPUs (Intel Xeon).", "r²SCAN+rVV10 single point with independent-particle optics (24 atoms, 60 k-points, 1 k-point for the optics, 78 empty bands, spin-polarised): 54 s on 16 vCPUs (AMD EPYC).", "Together these used 2.3 vCPU-hours."]}}